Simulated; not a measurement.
{"formula": "Zr2PdAl3", "space_group": "P6_3/mmc", "property": "optical response and colour of a metal", "method": {"name": "r²SCAN", "program": "dft", "known_error": "In our tests on 21 metals, its reflectance near 633 nm missed the measured one by 4 percentage points in the median, but by 19 to 28 in copper, TiN and AuAl₂, and in an earlier test by 38 in VN."}, "notes": ["The spectrum is that of independent particles, without local fields or spin–orbit coupling. The free electrons' damping isn't calculated, but taken as 0.1 eV. The transitions between bands are smeared by 0.1 eV, and their lifetimes, which would smooth peaks and dips, are left out.", "A reflectance is a flat surface's at normal incidence, and the colour is that of its mirror reflection in daylight. They and ε are means over polarisations. The film is free-standing and has that mean ε, and the sunlight is AM1.5G. The sphere is far smaller than the wavelength, and a value for a range is a mean over photon energy.", "These are the figures of the magnetic order that is given, and can change much with that order. The plasma energy and colour can be far off if the moments are false.", "The lowest plasmon is taken as the first energy at which ε₁ rises through zero with an ε₂ under 2, or under 5 if that zero is sharp. The strongest peak of energy loss can lie far higher. Over 8 eV ε₁ often grazes zero, so the plasmon can be many eV wide, and another zero could have counted. Its energy hasn't been tested against measurement.", "The remaining notes are on the crystal's structure and ground state.", "r²SCAN can give a metal moments that are too large, or that the real one lacks, and can choose the wrong order."], "structure": {"cell": {"a": 5.361, "c": 8.355}, "sites": [["Zr", "4f", "1/3", "2/3", 0.0693], ["Pd", "2a", 0, 0, 0], ["Al", "6h", 0.8309, 0.6618, 0.25]], "relaxed_in": "r²SCAN", "starting_structure": "a calculated one from the Alexandria database"}, "values": {"unscreened_plasma_energy_of_free_electrons_eV": 3.4, "least_unscreened_plasma_energy_over_polarisations_eV": 2.92, "polarisation_of_plasmon_and_onset": "along c", "lowest_plasmon_eV": 16.85, "interband_onset_eV": null, "reflectance_percent": {"450 nm": 47, "550 nm": 53, "633 nm": 53, "650 nm": 53}, "permittivity_at_633_nm": {"ε1": 1.3, "ε2": 20}, "interband_ε2": {"0.5 eV": 61, "0.75 eV": 51, "1 eV": 34, "1.25 eV": 27, "1.5 eV": 21, "2 eV": 20, "3 eV": 11, "5 eV": 10}, "colour_CIELAB": {"L*": 78, "a*": -1, "b*": 5, "C*": 6}, "sunlight_absorbed_by_an_opaque_piece_percent": 44, "daylight_through_a_10_nm_film_percent": 25, "width_of_hyperbolic_range_eV": 0.0, "absorption_of_a_small_sphere_in_water_um2_per_um3": {"400 to 700 nm": 17, "700 to 1350 nm": 5.7}, "mean_interband_ε2_from_800_to_2500_nm": 37}, "ground_state": {"method": "r²SCAN", "program": "dft", "energy_above_hull_meV_per_atom": 0, "magnetic_order": "ferromagnetic"}, "notes_on_the_results": {"notes": ["The free electrons' plasma energy is 3.40 eV (2.9 across c and 4.2 along c). The plasmon is given for light polarised along c, where the crystal conducts best. That polarisation's ε₁ first rises through zero at 2.60 eV, but with an ε₂ of 14 that is too damped to count as a plasmon. The lowest zero that is sharp, or has little loss, is the plasmon at 16.85 eV.", "Up to 8 eV, the mean ε₂ of the transitions between bands has a local peak of 13 at 3.8 eV. For light polarised along c, the ε₂ of the transitions between bands is already over 1 at 0.3 eV, the lowest energy that is looked at, so no onset is given. A clear window, in which it stays under 1 just above the plasmon, is looked for only where the plasmon lies under 5 eV.", "At 633 nm, by axis, ε is 3.2 + 20i across c and −2.4 + 19i along c. Depending on the polarisation, it reflects 52% across c and 55% along c, a contrast of 4 points by the unrounded values.", "The absorption of a small sphere of it in water has no strong, clear peak between 0.5 and 5 eV, but rises to 45 μm² per μm³ by 5 eV. The sphere's plasmon needs ε₁ near −3.5 and a small ε₂.", "From 1.51 eV to 2.19 eV, ε₁ is negative for one polarisation and positive for another, and that is the widest of several such stretches. But to count as hyperbolic it has to be larger in size than ε₂ in both, and no such range is 0.05 eV wide. Within that stretch it comes nearest at 1.92 eV, where ε is 3.4 + 20i across c and −2.6 + 20i along c."]}, "run_times": {"this_property": ["r²SCAN single point with independent-particle optics (12 atoms, 864 k-points, 146 bands, k·p interpolation between the k-points, spin-polarised): 94 s on 16 vCPUs (AMD EPYC)."]}}